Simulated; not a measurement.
{"formula": "GaPSeS3", "space_group": "P1", "property": "electric field gradients and quadrupole couplings", "method": {"name": "r²SCAN", "program": "dft", "known_error": "In our tests on 74 crystals, 83 quadrupole couplings of various elements lay typically 10% from the measured ones, and within 25% four times in five, though small ones can be far off."}, "notes": ["The gradients are for atoms at rest. Vzz is the tensor's principal value of largest size. A coupling is the size of eQVzz/h, for the isotope's tabulated quadrupole moment Q (Stone, IAEA, INDC(NDS)-0833, 2021). A site's number counts its element's sites in the structure's order.", "The remaining notes are on the crystal's structure and ground state.", "The gap in r²SCAN is typically 20 to 30% too narrow, by our tests."], "caution": "Some of these results are doubtful; see the notes after them.", "values": {"sites": {"Ga": {"Vzz_1e21_V_per_m2": 2.47, "asymmetry": 0.4, "Vzz_axis": "at 58° to its shortest bond (to S)", "isotope": "69Ga", "quadrupole_coupling_size_MHz": 10.2, "highest_NQR_line_MHz": 5.24}, "P": {"Vzz_1e21_V_per_m2": 0.32, "asymmetry": 0.91}, "Se": {"Vzz_1e21_V_per_m2": 42.0, "asymmetry": 0.97}, "S1": {"Vzz_1e21_V_per_m2": 17.8, "asymmetry": 0.81, "isotope": "33S", "quadrupole_coupling_size_MHz": 29.8, "highest_NQR_line_MHz": 16.5}, "S2": {"Vzz_1e21_V_per_m2": 17.7, "asymmetry": 0.86, "isotope": "33S", "quadrupole_coupling_size_MHz": 29.7, "highest_NQR_line_MHz": 16.6}, "S3": {"Vzz_1e21_V_per_m2": 17.9, "asymmetry": 0.85, "isotope": "33S", "quadrupole_coupling_size_MHz": 30.0, "highest_NQR_line_MHz": 16.7}}}, "structure": {"cell": {"a": 5.611, "b": 5.718, "c": 5.937, "alpha": 117.49, "beta": 118.06, "gamma": 90.1}, "sites": [["Ga", "1a", 0, 0, 0], ["P", "1a", 0.2567, 0.7616, 0.5057], ["Se", "1a", 0.8854, 0.4092, 0.2509], ["S", "1a", 0.1543, 0.0935, 0.7446], ["S", "1a", 0.3552, 0.8577, 0.2605], ["S", "1a", 0.5937, 0.6569, 0.7444]], "relaxed_in": "r²SCAN", "starting_structure": "a calculated one from the Open Quantum Materials Database"}, "ground_state": {"method": "r²SCAN", "program": "dft", "energy_above_hull_meV_per_atom": 3, "magnetic_order": "none"}, "notes_on_the_results": {"notes": ["By Löwdin's projections, Ga's p orbital along the axis of Vzz holds 0.55 electrons, and the two across it 0.57 each on average. These counts move charge from anions to cations, so they compare only between sites with like neighbours, and to about 0.03 electron. In our tests an imbalance of under 0.2 electron followed the gradient poorly.", "Where the asymmetry is near 1, Vzz's sign and axis say little."]}, "run_times": {"this_property": ["r²SCAN single point with electric field gradients (6 atoms, 294 k-points): 30 s on 4 vCPUs (AMD EPYC).", "r²SCAN single point (6 atoms, 294 k-points): 34 s on 4 vCPUs (AMD EPYC).", "Together these used 4.3 vCPU-minutes."]}}